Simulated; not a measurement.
{"fragment": "N2", "formula": "N2", "covered_by": "dmbd*, 2 in the cell, or 1.3 a nm²", "abbreviations": {"dmbd": "2,3-dimethylbutadiene, C6H10"}, "face": "Ru(0001)", "about": "Part of a network of reactions for the thermal atomic layer deposition of Ru on itself. The slab was cut from the crystal at rev-vdW-DF2's lattice (a = 2.711, c = 4.276 Å), and is 6.4 Å thick, with its lowest 50% of atoms held. In rev-vdW-DF2's tests of this slab with Cl, CO and an adatom, a finer k-mesh than the energies' moved an energy of adsorption by up to 0.01 eV (0.5%), a wider cell (where the site was the same) by 0.01 eV (0.6%), and more held layers by 0.07 eV (3.3%), where the percentages are of those energies' mean size.", "method": "Plane-wave PAW DFT in our DFT code. rev-vdW-DF2 made the structures and vibrations, from starts that learned potentials proposed, and r²SCAN+rVV10, optB88-vdW and RPBE are single points on those structures. optB88-vdW is close kin to rev-vdW-DF2, so their agreement shows little. RPBE has no dispersion, so it binds large fragments too weakly, to the slab and to each other. A star marks what is adsorbed. Energies are electronic, with no zero-point energy unless they say so. PET-MAD ran with D3 dispersion. The slab is Ru100, with its lowest 50 atoms held, in a cell of 1.59 nm² by 25 Å, with a dipole correction. Its k-mesh is 2×2 shifted for structures and 3×3 shifted for energies, which are extrapolated from a Gaussian smearing of 0.2 eV. Each energy had a search for lower electronic states. rev-vdW-DF2's also tested for a magnet, and the other methods have spin only where it found one. In a bond or a structure the slab's atoms are marked (s) and the layer's (l), and z is from the slab's highest atom under the layer alone. Atoms count as bonded within 1.22 times the sum of their covalent radii plus 0.1 Å, and hollows of different stacking aren't told apart. Wavenumbers are with the slab held still, so by the reduced mass the stretch of a bond to one of its atoms is too low, by up to about half where that atom is much the lighter. The layer is held still too, so the stretch of a heavy atom's bond to one of its light atoms can be several times too low. The layer's copies are spectators, and whatever the equation names is added to them. Every structure has that same count, which stay whole on the slab but are arranged anew, and its energy is taken against the layer alone, as its own search arranged it, which needn't be the lowest way. What is added can squeeze the spectators into the rest of a small cell, which can cost more than on a wide face at this coverage. Only a metal atom that is added, bare or in a complex, may bond to spectators, and not if one of its ligands is their like. Any other bond to one counts as another species, and so as another step. Whether such a layer would form, or last at a process's temperature, isn't tested here.", "the_layer_alone_in_rev-vdW-DF2": {"copies_by_their_bonds": {"C to 1 Ru (×2); C to 2 Ru; C to 3 Ru; H to 1 Ru (×2)": 1, "C to 1 Ru (×3); C to 3 Ru": 1}}, "known_errors": ["Against 9 binding energies of H, O and small molecules on Ru, Rh and Ir, derived from measurements, the mean absolute error was 0.33 eV (29% of the mean size) in rev-vdW-DF2, 0.49 (43%) in r²SCAN+rVV10, 0.33 (29%) in optB88-vdW and 0.29 (25%) in RPBE. In rev-vdW-DF2, all of them were too strong. RPBE's error is mostly that of NH₃ and two alkanes, which it binds too weakly or not at all. In rev-vdW-DF2, 7 differences between them of over 0.2 eV (0.61 on average) were 25% off, and 100% had the right sign. So rev-vdW-DF2 missed our pass mark (0.2 eV and 25%, with differences under 50% off and 85% right in sign). Trends between faces are barely tested. No measured case had a halogen, a precursor or a large ligand, or was on Mo or a compound.", "That check is of clean faces. Among spectators only two values were checked, water's binding among O on Ru and CO's barrier to burning among O on Rh (with 0.44 of a layer, against the measured 0.5), and the mean absolute error was 0.18 eV (20% of the mean size) in rev-vdW-DF2, 0.33 (37%) in r²SCAN+rVV10, 0.18 (21%) in optB88-vdW and 0.27 (30%) in RPBE. These are too few for a pass.", "A lower arrangement may exist. A fragment that is no step's reactant has seldom had such a start.", "Of 161 random states and tops on covered faces, a search twice as long from another seed found one lower by over 0.1 eV for 29 (18%), by 1.12 eV at most, and only a higher one for 25. It found one for 1 of the 2 that had none.", "In 14 random cases with no spin in the narrower cells, VASP's r²SCAN+rVV10 gave the saddles' heights over their two ends within 0.008 eV of this program's on average (1.0% of their mean size), and 0.04 eV at worst."], "search": "The learned potential PET-MAD relaxed 73 starts, and then 32 changes to the lowest. Another learned potential relaxed the lowest again. DFT relaxed 4 of the proposed structures.", "reaction": "N2(g) → N2*", "its_energy_eV": {"covered": {"rev-vdW-DF2": -0.82, "r²SCAN+rVV10": -0.89, "optB88-vdW": -0.75, "RPBE": -0.27, "range": "0.62 eV, 91% of their mean size (0.14 eV without RPBE)", "signs": "agree"}, "clean": {"rev-vdW-DF2": -0.74, "r²SCAN+rVV10": -0.84, "optB88-vdW": -0.73, "RPBE": -0.31}}, "rise_from_the_clean_face_eV": {"rev-vdW-DF2": -0.08, "r²SCAN+rVV10": -0.05, "optB88-vdW": -0.02, "RPBE": 0.04, "range": "0.12 eV, of values near zero (0.06 eV without RPBE)", "signs": "differ, but only by RPBE's"}, "in_rev-vdW-DF2": {"bonded": "N to 1 Ru", "bonded_on_the_clean_face": "N to 1 Ru", "bonds_to_the_slab_Å": {"N2–Ru(s)": [1.94]}, "own_bonds_Å": {"N1–N2": 1.13}, "bader_charge_e": -0.32, "bader_charges_e": {"N1": -0.03, "N2": -0.3}, "work_function_eV": {"the_layer_alone": 4.05, "with_it": 4.25}, "wavenumbers_cm-1": "73 92 358 362 384 2068", "to_the_nearest_spectators_Å": ["N2–H(l) 2.73", "N2–H(l) 2.74"], "structure_Å": "N1 0.00 0.00 3.06; N2 0.00 0.00 1.93; Ru(s) -0.03 0.01 -0.01; H(l) -1.15 -2.47 1.80; H(l) -1.15 2.49 1.78"}, "notes": ["Some of the clean face's values are from a cell of another width."], "run_times": ["a search for a fragment's layers with the learned potential PET-MAD (212 atoms): 4,407 s on 16 vCPUs (AMD EPYC).", "anneals by molecular dynamics, and relaxations with a learned potential, and not DFT (132 atoms): 113 s on one shared H100.", "relaxations with a learned potential, and not DFT, 2 runs (132 to 134 atoms): 1 to 2 s each on one shared H100.", "rev-vdW-DF2 relaxation of a slab in our DFT code, 8 runs (132 to 134 atoms): 158 to 654 s each on 16 vCPUs (AMD EPYC, Intel Xeon).", "a run of our DFT code that needed more memory (132 atoms): 815 s on 16 vCPUs (AMD EPYC).", "rev-vdW-DF2 single point on a slab in our DFT code, with a search for lower electronic states (132 atoms): 463 s on 32 vCPUs (AMD EPYC).", "a search for a fragment's poses with the learned potential PET-MAD (102 atoms): 145 s on 16 vCPUs (Intel Xeon).", "a search for a fragment's poses among spectators with the learned potential PET-MAD (134 atoms): 513 s on 16 vCPUs (AMD EPYC).", "r²SCAN+rVV10 single point on a slab in our DFT code, with a search for lower electronic states, 2 runs (132 to 134 atoms): 349 to 506 s each on 16 vCPUs (AMD EPYC, Intel Xeon).", "optB88-vdW single point on a slab in our DFT code, with a search for lower electronic states, 2 runs (132 to 134 atoms): 102 to 147 s each on 16 vCPUs (AMD EPYC).", "RPBE single point on a slab in our DFT code, with a search for lower electronic states, 2 runs (132 to 134 atoms): 103 to 133 s each on 16 vCPUs (AMD EPYC).", "rev-vdW-DF2 single point on a slab in our DFT code, with a search for lower electronic states, 2 runs (132 to 134 atoms): 83 to 896 s each on 16 vCPUs (AMD EPYC).", "rev-vdW-DF2 force constants of an adsorbate by finite differences in our DFT code (134 atoms): 465 s on 16 vCPUs (AMD EPYC)."]}